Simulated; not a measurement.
{"formula": "K3Sr2SbO6", "space_group": "C2/m", "property": "spin–orbit splittings at the band edges", "method": {"name": "r²SCAN with spin–orbit coupling", "program": "dft", "known_error": "In our tests on 11 semiconductors with no atom heavier than tellurium, r²SCAN's split-off energies were typically 5% under the measured ones (in Carrier and Wei, arXiv:cond-mat/0403409), while its gaps are usually too narrow, and its spin splittings have had only one test against measurement (Sakano et al., arXiv:1205.3005)."}, "notes": ["The bands, and so the gap, were made self-consistent with spin–orbit coupling, with no atom moved.", "The crystal has an inversion, which with time reversal keeps every level twofold, so no band's spins are split.", "Coordinates of k are in the reciprocal axes of the conventional cell.", "The remaining notes are on the crystal's structure and ground state.", "The gap in r²SCAN is typically 20 to 30% too narrow, by our tests."], "values": {"r²SCAN_gap_without_the_coupling_eV": 2.99, "r²SCAN_gap_with_the_coupling_eV": 2.99, "valence_top_at": "near k = (0.57, 0.5, −0.26)", "conduction_bottom_at": "Γ", "valence_spin_splitting_meV": 0, "valence_spin_splitting_coefficient_α_eV_Å": 0, "conduction_spin_splitting_meV": 0, "conduction_spin_splitting_coefficient_α_eV_Å": 0}, "structure": {"cell": {"a": 6.126, "b": 10.603, "c": 6.474, "beta": 108.59}, "sites": [["K", "2a", 0, 0, 0], ["K", "4g", 0, 0.3359, 0], ["Sr", "4h", 0, 0.1669, 0.5], ["Sb", "2d", 0, 0.5, 0.5], ["O", "4i", 0.287, 0, 0.6869], ["O", "8j", 0.2011, 0.362, 0.6889]], "relaxed_in": "r²SCAN", "starting_structure": "a calculated one from the Alexandria database"}, "ground_state": {"method": "r²SCAN", "program": "dft", "energy_above_hull_meV_per_atom": 0, "magnetic_order": "none"}, "notes_on_the_results": {"notes": ["Without the coupling, neither edge is a threefold level that lies clear of the other bands, so no split-off energy is given."]}, "run_times": {"this_property": ["r²SCAN+SOC single point with band energies (12 atoms, 45 k-points, with a search for the band edges over many further k-points): 12 s on 16 vCPUs (AMD EPYC)."]}}